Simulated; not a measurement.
{"formula": "Hf3GeO8", "space_group": "I-42m", "property": "point defect", "of": {"defect": "N on O's site", "site": ["O", "8i", 0.2148, 0.2148, 0.4113]}, "method": {"name": "r²SCAN supercell at one k-point, searched from several starting structures in PBEsol, relaxed in VASP, given its energies by single points in our DFT code, corrected for its size, and set against HSE06's band edges", "program": "VASP 6.6.1 for the supercells' structures, with our DFT code for their energies, our DFT code for the band edges and the permittivity, and pydefect 0.10.1 for the correction", "known_error": "Twenty-four acceptors' levels were 0.26 eV from measured ones on average, and mostly too deep; formation energies were 0.5 eV off for Schottky and Frenkel pairs, nearly all in halides, and a like calculation of neutral oxygen vacancies was 0.8 eV off. All those tests but the oxygen vacancies' had VASP's energies for the supercells, and not our DFT code's. The cells weren't relaxed again in our DFT code, which would usually change the energies only slightly. A capture's relaxation and emission peak are more sensitive to that."}, "notes": ["No charge more positive than +3 was calculated, though it may reach one, so a level may be missing, and the formation energy too high. Only the nearest neighbours are listed, so longer bonds may be left out. HSE06 often makes so wide a gap too narrow, by a few tenths of an eV or, in the widest, by over 2 eV, so levels may lie further from one edge or both than is given, and one just inside the true gap may be missed. The edges' error also passes into the formation energies of charged states, and of those with a shallow or localised carrier.", "The remaining notes are on the crystal's structure and ground state.", "The gap in r²SCAN is typically 20 to 30% too narrow, by our tests."], "caution": "Some of these results are doubtful; see the notes after them.", "values": {"host_band_gap_eV": 6.38, "stable_charges": null, "transition_levels": [{"charges": "+3/+2", "above_valence_band_eV": null, "below_conduction_band_eV": null}, {"charges": "+2/+1", "above_valence_band_eV": null, "below_conduction_band_eV": null}, {"charges": "+1/0", "above_valence_band_eV": null, "below_conduction_band_eV": null}, {"charges": "0/-1", "above_valence_band_eV": 1.77, "below_conduction_band_eV": 4.62}], "formation_energy_with_fermi_level_at_valence_band_top_eV": {"+3": null, "+2": -0.1, "+1": null, "0": 3.38, "-1": 5.15}, "formation_energy_with_fermi_level_in_mid_gap_eV": 1.96, "growth_for_these_energies": {"favours_the_defect": "most", "chemical_potentials_from_elements_at_0_K_eV": {"N": -1.03, "O": -2.78}, "in_equilibrium_with": ["the phases into which the crystal would decompose, in its place", "elemental Ge", "N₂ gas at 1000 K and 1 bar", "solid HfO₂ from the Materials Project"]}, "unpaired_electrons": {"+3": null, "+2": 1, "+1": 0, "0": 1, "-1": 0}, "capture_of_a_carrier": {"charge_before": 0, "captures": "electron", "zero_phonon_line_eV": 4.62, "relaxation_energy_eV": 1.4, "mean_phonon_energy_meV": 48, "huang_rhys_factor": null, "classical_barrier_to_nonradiative_capture_eV": null, "emission_peak_if_radiative_eV": 3.21, "emission_width_at_300_K_eV": 0.72}}, "structure": {"cell": {"a": 4.984, "c": 10.442}, "sites": [["Hf", "2a", 0, 0, 0], ["Hf", "4d", 0, 0.5, 0.25], ["Ge", "2b", 0, 0, 0.5], ["O", "8i", 0.1966, 0.1966, 0.1599], ["O", "8i", 0.2148, 0.2148, 0.4113]], "relaxed_in": "r²SCAN", "starting_structure": "a calculated one from the Materials Project"}, "ground_state": {"method": "r²SCAN", "program": "our DFT code", "energy_above_hull_meV_per_atom": 12, "magnetic_order": "none"}, "notes_on_the_results": {"notes": ["Charges from +3 to −1 were calculated, in a supercell of 60 atoms whose images lie 9.5 Å apart. There, at one mean-value k-point, away from Γ, VASP relaxed 15 defect structures with PBEsol, and then, with r²SCAN, the best at each charge that the defect held. A relaxation stops, often at its first step in the second functional, once it is predicted to gain under 4 meV more in the first or 8 meV in the second, and that gain is counted. One that runs out of steps may have up to 50 meV left. The size correction (after Kumagai and Oba) uses a static permittivity of 15 to 26 by axis. Of two sites it is on the one that is lowest at a charge of −1, by 0.63 eV in PBEsol. Its other charges were started only there, and on another site its levels may differ.", "Aligned by the mean electrostatic potential, HSE06's valence-band top lies 0.73 eV below r²SCAN's, and its conduction-band bottom 0.47 eV above r²SCAN's, whose gap is 5.18 eV with the supercell's settings. These values leave out spin–orbit coupling, which narrows the ground state's gap by 0.04 eV. Unless it is said below, a deep level stays put while those edges move, so its depth changes by that edge's shift.", "The formation energies and levels are from single points in our DFT code with r²SCAN, at the same k-point, on the structures that VASP relaxed: the perfect cell's and the defect's at charges of +3, +2, +1, 0 and −1. The elements' energies are our DFT code's too, as the chemical potentials are. The structures, the spins, the orbitals that decide which states count and the relaxation that follows a capture are VASP's. So are r²SCAN's own gap and band edges above, and the energy by which the perfect crystal traps a carrier, which therefore compares only roughly with the energies here.", "At a charge of −1, it has 1 Ge at 1.79 Å and 3 Hf at 2.15 to 2.30 Å, where O had 1 Ge at 1.77 Å and 3 Hf at 2.21 to 2.45 Å. At a charge of 0, with one unpaired electron and 68% of the atoms' spin on one N, it has 1 Ge at 1.83 Å and 3 Hf at 2.23 to 2.70 Å, where O had 1 Ge at 1.77 Å and 3 Hf at 2.21 to 2.45 Å. At a charge of +2, with one unpaired electron and 70% of the atoms' spin on one N, it has 1 O at 1.40 Å, 1 Ge at 1.96 Å and 1 Hf at 2.25 Å, where O had 1 Ge at 1.77 Å and 3 Hf at 2.21 to 2.45 Å (of which 2 Hf are now 3.12 to 3.22 Å away), and lies 1.0 Å off the site. At a charge of +3, it has 2 O at 1.43 to 1.52 Å, 1 Ge at 1.92 Å and 1 Hf at 2.42 Å, where O had 1 Ge at 1.77 Å and 3 Hf at 2.21 to 2.45 Å (of which 2 Hf are now 3.14 to 3.57 Å away), and lies 1.3 Å off the site.", "At a charge of +1 it or the atoms near it can rearrange, but the best such structure that was found misses being stable by 0.23 eV where it comes nearest: it has 1 O at 1.51 Å, 1 Ge at 1.81 Å and 2 Hf at 2.27 to 2.34 Å, where O had 1 Ge at 1.77 Å and 3 Hf at 2.21 to 2.45 Å (of which 1 Hf is now 3.38 Å away), and lies 0.8 Å off the site, and one O atom has moved 0.8 Å towards the defect's site.", "These energies put the crystal 12 meV per atom above its competing phases of other formulas, which is within the functional's error, so it is taken as level with them, which narrows the chemical potentials' range or fixes them.", "At a charge of 0 the defect can capture an electron from the conduction-band bottom, which frees 4.62 eV. The atoms then move, by 3.6 amu^½ Å in mass-weighted distance, and give 1.40 eV to phonons, so the emission peaks at 3.21 eV. Of that relaxation, 0.40 eV is the correction for the cell's size, mostly for the ions' polarisation beyond it. The motion and its forces are only those within the cell. By the forces that set off that motion, the phonons' mean energy is 48 meV. That makes the band 0.61 eV wide at half its height in the cold, and 0.72 eV at 300 K. The classical barrier to capture and the Huang–Rhys factor are too sensitive to the small forces that were left on the initial structure to be given. Any error in HSE06's gap passes into these energies. Stiff modes rule the phonons' mean energy, so a Huang–Rhys factor made from it would be a lower bound. The electron is taken from its band's edge, though by this method it first traps itself in this crystal, by 0.90 eV, which would lower the zero-phonon line by as much. In our tests in GaN, this method's emission peaks were 0.15 to 0.9 eV too low.", "The closed shell at a charge of +1 came out unstable beside a stable open one, from whose structure it wasn't started. So a lower form or spin of it may have been missed, and its energy and levels aren't settled.", "These numbers aren't settled, and are only for information. With the Fermi level at the valence-band top, the formation energy came out at 1.87 eV at a charge of +1. Counted from the valence-band top, the runs put the level (+2/0) at 1.75 eV.", "N₂ and O₂ are taken as no richer than at 1000 K and 1 bar, and all else is at 0 K. With the Fermi level near enough to the valence-band top, or less than 1.23 eV below the conduction-band bottom, its energy is below zero, so it would form until it had pushed the Fermi level back.", "With two or more holes, this defect may have a lower structure than the search found, since the atoms around it can then bond or move in more ways than were tried. So the values that this is likeliest to change aren't given, and the others are for the structures that were found."]}, "run_times": {"this_property": ["Our DFT code, HSE06 single point with band energies (12 atoms, 75 k-points, bands at 6 k-points): 70 s on 16 vCPUs (AMD EPYC).", "Our DFT code, r²SCAN single point with band energies (12 atoms, 147 k-points, bands at 4 k-points): 12 s on 4 vCPUs (Intel Xeon Platinum 8259CL).", "Our DFT code, r²SCAN DFPT Γ-point phonons, permittivity and Born charges with their ground state (12 atoms, 75 k-points, further k-points of its own for the field's response): 65 s on 4 vCPUs (Intel Xeon 6975P-C).", "pydefect, finite-size charge corrections, 18 runs: 1 to 4 s each on 4 vCPUs, summing to 49 s.", "Our DFT code, r²SCAN single point, 6 runs (60 atoms, 1 k-point): from 16 s (charged cell) to 35 s (spin-polarised) on 4 vCPUs (Intel Xeon), summing to 2.3 min.", "Its runs, timed or not, include those on the perfect crystal, and any on an element, but not those behind its hull of competing phases."]}}